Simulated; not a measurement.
{"formula": "LiRhTiO4", "space_group": "Imma", "property": "Bader charges", "method": {"name": "r²SCAN, with Bader's analysis of the density", "program": "our DFT code", "known_error": "In our tests on over 100 crystals, our DFT code's and VASP's mean charges of an element differed by 0.01 e in the median, and by about 0.3 e at most, in perchlorates, where our DFT code's match a calculation with all the electrons."}, "notes": ["Sites are numbered by element in the order of the structure's list, and are given only where an element's atoms differ by 0.05 e or more.", "A Bader charge is not an oxidation state: in a salt it's usually smaller, and in an alloy it also counts how the atoms share the space.", "Our own script averages the atoms' charges, and gives any maximum of the density on a bond between two like atoms of a non-metal or metalloid to those atoms.", "The remaining notes are on the crystal's structure and ground state.", "In our tests on compounds of Rh, Ir, Pd, Pt or Au with oxygen or a halogen, the gap in r²SCAN was typically 30 to 50% narrower than HSE06's, which may itself be too wide."], "values": {"mean_charges_e": {"Li": 0.91, "Rh": 1.33, "Ti": 2.32, "O": -1.14}, "charges_of_unlike_sites_e": {"O1": -1.18, "O2": -1.09}, "mean_basin_volumes_Å3": {"Li": 3.2, "Rh": 12.0, "Ti": 6.8, "O": 13.0}}, "structure": {"cell": {"a": 5.918, "b": 6.11, "c": 8.186}, "sites": [["Li", "4e", 0, 0.25, 0.6296], ["Rh", "4a", 0, 0, 0], ["Ti", "4c", 0.25, 0.25, 0.25], ["O", "8h", 0, 0.0346, 0.2504], ["O", "8i", 0.2295, 0.25, 0.0106]], "relaxed_in": "r²SCAN", "starting_structure": "a calculated one from the Materials Project"}, "ground_state": {"method": "r²SCAN", "program": "our DFT code", "energy_above_hull_meV_per_atom": 0, "magnetic_order": "none"}, "run_times": {"this_property": ["Our DFT code, r²SCAN single point with Bader charges (14 atoms, 288 k-points): 26 s on 4 vCPUs (Intel Xeon)."]}}